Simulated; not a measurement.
{"formula": "Cs2TcBr6", "space_group": "Fm-3m", "property": "effective masses", "method": {"name": "r²SCAN+rVV10 without spin–orbit coupling or phonons, as the bare bands' conductivity masses, averaged over each edge's carriers at 300 K", "program": "The DFT code and BoltzTraP2 26.3.1", "known_error": "We have no test on magnets, whose masses depend strongly on the functional."}, "notes": ["The distance to the next band is the least at one k-point, among the states within 0.1 eV of the edge.", "The masses are averaged over magnetic domains.", "The moments are held in their order, which a real crystal may have lost at 300 K. Another order, even of nearly the same energy, can halve or double a heavy mass.", "The remaining notes are on the crystal's structure and ground state.", "Without a U, the gap in r²SCAN+rVV10 of a compound with moments on an open d shell can be several times too narrow.", "r²SCAN+rVV10 can choose the wrong magnetic order, or give one to a crystal that really has none."], "values": {"electron_mass_mₑ": 2.4, "electron_density_of_states_mass_mₑ": 3.0, "effective_density_of_conduction_states_at_300_K_per_cm3": 1.3e+20, "distance_to_the_next_conduction_band_of_its_spin_eV": 0.09, "hole_mass_mₑ": 2.8, "hole_density_of_states_mass_mₑ": 5.0, "effective_density_of_valence_states_at_300_K_per_cm3": 2.8e+20, "distance_to_the_next_valence_band_of_its_spin_eV": 0.0}, "structure": {"cell": {"a": 10.627}, "sites": [["Cs", "8c", 0.25, 0.25, 0.25], ["Tc", "4a", 0, 0, 0], ["Br", "24e", 0.2377, 0, 0]], "relaxed_in": "r²SCAN+rVV10", "starting_structure": "a calculated one, made by putting other elements into a structure from the Materials Project or the Crystallography Open Database and relaxing it with the learned potential PET-OMat"}, "ground_state": {"method": "r²SCAN+rVV10", "program": "dft", "energy_above_hull_meV_per_atom": 0, "magnetic_order": "antiferromagnetic"}, "notes_on_the_results": {"notes": ["The magnetic cell is twice as large as the crystal's primitive cell. That folds the bands, so the next band can be the same one, brought from another wavevector."]}, "run_times": {"this_property": ["r²SCAN+rVV10 single point with band energies, 5 runs (18 atoms, 64 k-points, spin-polarised): from 30 s (bands at 18 k-points) to 2.3 min (bands at 320 k-points) on 16 vCPUs (Intel Xeon), summing to 7.7 min.", "BoltzTraP2, band interpolation and Boltzmann transport (18 atoms, 30 bands, 337 irreducible k-points): 6 s on 4 vCPUs (Intel Xeon).", "Together these used 2.1 vCPU-hours."]}}